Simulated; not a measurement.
{"formula": "K2PbCd2Te4", "space_group": "C2/m", "property": "effective masses", "method": {"name": "r²SCAN+rVV10 without spin–orbit coupling or phonons, as the bare bands' conductivity masses, averaged over each edge's carriers at 300 K", "program": "The DFT code and BoltzTraP2 26.3.1", "known_error": "Without spin–orbit coupling, masses in compounds of Tl, Pb, Bi, Po or At can be far off, and in our tests on two lead chalcogenides were about four times the measured ones or more."}, "notes": ["A carrier's mass is the harmonic mean over directions.", "The distance to the next band is the least at one k-point, among the states within 0.1 eV of the edge.", "Spin–orbit coupling on its heavy atoms can change the masses markedly.", "Coordinates of k are in the reciprocal axes of the conventional cell.", "The remaining notes are on the crystal's structure and ground state.", "With spin–orbit coupling a gap in r²SCAN+rVV10 is usually too narrow, so it needn't be nearer the real one than the gap without."], "caution": "The crystal's structure or ground state is in some doubt; see the notes after the results.", "values": {"electron_mass_mₑ": 0.34, "electron_masses_by_direction_mₑ": {"along b": 0.21, "at 6° from a": 0.34, "at 6° from the normal to the ab plane": 0.88}, "electron_density_of_states_mass_mₑ": 0.58, "effective_density_of_conduction_states_at_300_K_per_cm3": 1.1e+19, "conduction_bottom_at": "near k = (0.19, 0, −0.04)", "distance_to_the_next_conduction_band_eV": 0.08, "hole_mass_mₑ": 0.62, "hole_masses_by_direction_mₑ": {"along b": 0.35, "at 2° from c": 0.54, "at 2° from the normal to the bc plane": 16}, "hole_density_of_states_mass_mₑ": 1.9, "effective_density_of_valence_states_at_300_K_per_cm3": 6.7e+19, "valence_top_at": "near k = (0.03, 0.16, −0.5)", "distance_to_the_next_valence_band_eV": 0.63}, "structure": {"cell": {"a": 17.053, "b": 4.585, "c": 8.538, "beta": 110.17}, "sites": [["K", "4i", 0.1241, 0, 0.5519], ["Pb", "2a", 0, 0, 0], ["Cd", "4i", 0.3285, 0, 0.0171], ["Te", "4i", 0.2081, 0, 0.2008], ["Te", "4i", 0.4854, 0, 0.2584]], "relaxed_in": "r²SCAN+rVV10", "starting_structure": "a calculated one from the Alexandria database"}, "ground_state": {"method": "r²SCAN+rVV10", "program": "dft", "energy_above_hull_meV_per_atom": 6, "magnetic_order": "none"}, "notes_on_the_results": {"notes": ["The remaining notes are on the crystal's structure and ground state.", "Spin–orbit coupling narrows the gap in r²SCAN+rVV10 little, if at all. In our tests on such compounds of Pb, Bi or Po, that gap was typically 20 to 30% narrower than HSE06's, which may itself be too wide."]}, "run_times": {"this_property": ["r²SCAN+rVV10 single point with band energies, 5 runs (9 atoms, 36 k-points): from 9 s (bands at 58 k-points) to 32 s (bands at 320 k-points) on 16 vCPUs (Intel Xeon), summing to 1.7 min.", "r²SCAN+rVV10 single point with band energies, 2 runs (9 atoms, 36 k-points): 15 s (bands at 5 k-points) and 17 s (bands at 2 k-points) on 4 vCPUs (Intel Xeon).", "BoltzTraP2, band interpolation and Boltzmann transport (9 atoms, 3 bands, 562 irreducible k-points): 22 s on 4 vCPUs (AMD EPYC).", "Together these used 31 vCPU-minutes."]}}